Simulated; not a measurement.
{"formula": "SrCd2P2", "space_group": "P-3m1", "property": "spin–orbit splittings at the band edges", "method": {"name": "r²SCAN with spin–orbit coupling", "program": "dft", "known_error": "In our tests on 11 semiconductors with no atom heavier than tellurium, r²SCAN's split-off energies were typically 5% under the measured ones (in Carrier and Wei, arXiv:cond-mat/0403409), while its gaps are usually too narrow, and its spin splittings have had only one test against measurement (Sakano et al., arXiv:1205.3005)."}, "notes": ["The bands, and so the gap, were made self-consistent with spin–orbit coupling, with no atom moved.", "The crystal has an inversion, which with time reversal keeps every level twofold, so no band's spins are split.", "The remaining notes are on the crystal's structure and ground state.", "The gap in r²SCAN is typically 20 to 30% too narrow, by our tests."], "values": {"r²SCAN_gap_without_the_coupling_eV": 1.22, "r²SCAN_gap_with_the_coupling_eV": 1.2, "valence_top_at": "Γ", "conduction_bottom_at": "Γ", "valence_split_off_energy_eV": 0.053, "valence_spin_splitting_meV": 0, "valence_spin_splitting_coefficient_α_eV_Å": 0, "conduction_spin_splitting_meV": 0, "conduction_spin_splitting_coefficient_α_eV_Å": 0}, "structure": {"cell": {"a": 4.355, "c": 7.301}, "sites": [["Sr", "1a", 0, 0, 0], ["Cd", "2d", "1/3", "2/3", 0.3652], ["P", "2d", "1/3", "2/3", 0.7457]], "relaxed_in": "r²SCAN", "starting_structure": "a calculated one from the Materials Project"}, "measured": ["The measured band gap is 1.29 eV, a direct gap, at 298 K, by photoluminescence, on a powder, taken here to be of the form with space group P-3m1 (Pike et al., Chemistry of Materials, 2025).", "A measured gap includes the effects of vibrations and of spin–orbit coupling, which usually narrow it, and an optical one is lower again by the exciton's binding. Where the gap is indirect, a value that isn't said to be direct or indirect may be the lowest direct gap."], "ground_state": {"method": "r²SCAN", "program": "dft", "energy_above_hull_meV_per_atom": 0, "magnetic_order": "none"}, "notes_on_the_results": {"notes": ["Without the coupling, the valence edge at Γ has three levels within 95 meV. With it, the second pair of levels there lies 30 meV lower than the first, and the third 120 meV lower. That fits one threefold level which the crystal field has split, with a split-off energy of 53 meV, though the levels' orbitals weren't examined.", "Without the coupling, the conduction edge isn't a threefold level that lies clear of the other bands, so it gets no split-off energy."]}, "run_times": {"this_property": ["r²SCAN+SOC single point with band energies (5 atoms, 108 k-points, with a search for the band edges over many further k-points): 4 s on 16 vCPUs (AMD EPYC)."]}}